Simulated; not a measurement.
{"formula": "VPd15In4", "space_group": "P4/mmm", "property": "relaxed structure and formation energy", "method": {"name": "r²SCAN", "program": "dft", "known_error": "On magnetic metals in our tests, it missed measured formation enthalpies by 0.08 eV per atom and volumes by 2% on average. Its competing phases and elements may have used any of our builds. Put on one zero, their energies agreed within 0.13 meV per atom in nine of ten, but about one magnetic run in fifty ended in another state."}, "notes": ["A learned potential took the relaxation's first steps, and DFT finished it. No distortion of lower symmetry was looked for, except any that an order of spins or orbitals brings, so the crystal may be unstable against one.", "The hull is built from a list of measured and predicted phases of these elements, in the same method. Most of those were relaxed by a learned potential and then loosely by DFT, which in a few left the potential's cell as it was.", "In our tests the cohesive energies of 22 transition metals missed by 0.4 eV per atom on average, and a compound carries its elements' errors in proportion.", "The states at the Fermi level are averaged over about 0.1 eV.", "A label such as Pd1 counts that element's sites, in the structure's order.", "The formation energy is relative to bcc V, fcc Pd (ferromagnetic in r²SCAN, unlike the real metal; the moments lower that metal by about 10 meV per Pd atom) and tetragonal In.", "Our list of phases has no other structure of this formula, so none was compared.", "r²SCAN can give a metal moments that are too large, or that the real one lacks, and can choose the wrong order."], "values": {"formation_energy_eV_per_atom": -0.445, "energy_above_hull_meV_per_atom": 18, "cohesive_energy_eV_per_atom": 4.23, "band_gap_eV": 0.0, "states_at_fermi_level_per_eV_per_atom": 0.63, "unenhanced_sommerfeld_coefficient_mJ_per_K2_per_mol_of_atoms": 1.48, "density_g_per_cm3": 11.16, "volume_Å3_per_atom": 15.67, "magnetic_order": "antiferromagnetic", "kind_of_order_is_decided_in_this_method": true, "net_moment_μB_per_formula_unit": 0.0, "dimensions_of_bonding": 3, "is_polar": false, "nearest_neighbours_Å": {"Pd–Pd": 2.71, "V–Pd": 2.71, "Pd–In": 2.8}, "neighbours": {"V": "12 Pd (8 at 2.71 and 4 at 2.80 Å) [cuboctahedron]", "Pd1": "8 Pd at 2.71 Å and 4 V at 2.80 Å [cuboctahedron]", "Pd2 and Pd6": "8 Pd at 2.80 to 2.86 Å and 4 In at 2.81 to 2.85 Å [cuboctahedron]", "Pd3 and Pd4": "4 In at 2.80 Å and 8 Pd at 2.83 to 2.86 Å [cuboctahedron]", "Pd5": "2 V at 2.71 Å, 8 Pd (2 at 2.71, 4 at 2.80 and 2 at 2.84 Å) and 2 In at 2.89 Å [cuboctahedron]", "In1 and In2": "12 Pd at 2.80 to 2.89 Å [cuboctahedron]"}, "shortest_distances_of_other_pairs_Å": {"V–In": 3.95, "V–V": 3.95, "In–In": 3.95}, "lowest_mixture_of_other_formulas": [{"formula": "Pd3In", "space_group": "I4/mmm", "share_of_atoms": 0.6, "formation_energy_eV_per_atom": -0.503, "structure_is_from": "the Materials Project"}, {"formula": "VPd6In", "space_group": "P4/mmm", "share_of_atoms": 0.4, "formation_energy_eV_per_atom": -0.402, "structure_is_from": "Alexandria"}], "energy_above_that_mixture_meV_per_atom": 18}, "structure": {"cell": {"a": 3.955, "c": 20.041}, "sites": [["V", "1a", 0, 0, 0], ["Pd", "1c", 0.5, 0.5, 0], ["Pd", "2e", 0, 0.5, 0.5], ["Pd", "2h", 0.5, 0.5, 0.1937], ["Pd", "2h", 0.5, 0.5, 0.3979], ["Pd", "4i", 0, 0.5, 0.0922], ["Pd", "4i", 0, 0.5, 0.2966], ["In", "2g", 0, 0, 0.1973], ["In", "2g", 0, 0, 0.3987]], "relaxed_in": "r²SCAN", "before_relaxation": {"source": "a calculated one from the Alexandria database", "space_group": "P4/mmm", "cell": {"a": 3.992, "c": 20.176}, "sites": [["V", "1a", 0, 0, 0], ["Pd", "1c", 0.5, 0.5, 0], ["Pd", "2e", 0, 0.5, 0.5], ["Pd", "2h", 0.5, 0.5, 0.1931], ["Pd", "2h", 0.5, 0.5, 0.3977], ["Pd", "4i", 0, 0.5, 0.0909], ["Pd", "4i", 0, 0.5, 0.2962], ["In", "2g", 0, 0, 0.1967], ["In", "2g", 0, 0, 0.3984]]}}, "run_times": {"relaxation_and_ground_state": ["The learned potential PET-OMat, first guess at the structure, which DFT may not use (20 atoms): 9 s on 4 vCPUs (AMD EPYC).", "r²SCAN single point, 4 runs (20 atoms): from 22 s (98 k-points, light settings) to 49 s (32 k-points, spin-polarised) on 4 vCPUs (Intel Xeon), summing to 2.6 min.", "r²SCAN single point, 9 runs (spin-polarised): from 18 s (20 atoms, 128 k-points, light settings) to 2.4 min (20 atoms, 676 k-points) on 16 vCPUs, summing to 10 min.", "r²SCAN relaxation, 2 runs (spin-polarised): 64 s (20 atoms, 128 k-points, 5 steps) and 94 s (40 atoms, 81 k-points, 4 steps) on 16 vCPUs (Intel Xeon).", "r²SCAN single point with band energies (40 atoms, 200 k-points, bands at 53 k-points, spin-polarised): 3.8 min on 16 vCPUs (Intel Xeon).", "Together these used 4.6 vCPU-hours."]}}